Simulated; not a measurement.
{"formula": "SrCrIn5", "space_group": "P4/mmm", "property": "orbital make-up of the electronic states", "method": {"name": "r²SCAN, with Löwdin's projections of the states", "program": "our DFT code", "known_error": "In our tests on 61 crystals, our DFT code and VASP agreed within 0.05 eV on a centre and 1 point on a share nine times in ten, but another choice of orbitals often changes a share by 10 to 60% of itself, and typically moves a centre by 0.1 eV, or by 0.3 for an early metal's d and 0.7 for a metal's p."}, "notes": ["Our DFT code projects the states on free atoms' orbitals, made orthogonal by Löwdin's method, and our own script averages over energy, so counts and shares are approximate.", "A shell's centre is the mean energy of the middle 80% of its filled states, over all its element's atoms, and its marks are the means around their 10% and 90% points. Its count includes its share of the bonds, so a formally empty shell has one too.", "Energies are from the Fermi level, and states are counted down to −17 eV. A shell may have gaps between its marks, so its centre is a mean and needn't be a level. Weight in a distant band can pull a mark far out, and the centre too.", "Densities of states are of both spins, and are converged to about 5%, except beside narrow peaks and in dips. Those at the Fermi level are averaged over about 0.1 eV, so beside a steep edge they take in its tail.", "The rest of the states lies in shells that aren't named, such as most elements' outer s, or in no orbital, as between the atoms. Most metals' empty p shells aren't projected on, so their neighbours' counts and shares take in part of that weight.", "The empty d shell of Sr is projected on for the shares, and not for the counts.", "The d shell of Sr is wide enough to take in part of the neighbours' states, so its weight at the Fermi level can be too high.", "These states are calculated without spin–orbit coupling, which would split In 5p.", "The remaining notes are on the crystal's structure and ground state.", "r²SCAN puts the magnetic metals Cr, Fe and Co too low in energy beside many of their compounds, so one that has been made can seem unstable, most of all where that element is among its competing phases.", "r²SCAN can give a metal moments that are too large, or that the real one lacks, and can choose the wrong order."], "structure": {"cell": {"a": 4.842, "c": 7.731}, "sites": [["Sr", "1a", 0, 0, 0], ["Cr", "1b", 0, 0, 0.5], ["In", "1c", 0.5, 0.5, 0], ["In", "4i", 0, 0.5, 0.3028]], "relaxed_in": "r²SCAN", "starting_structure": "a guess, made by putting other elements into a known structure and scaling its cell"}, "values": {"filled_shells": {"Cr 3d": {"electrons_per_atom": 5.0, "centre_eV": -1.87, "lower_mark_eV": -3.4, "upper_mark_eV": -0.8}, "In 5s": {"electrons_per_atom": 1.3, "centre_eV": -5.18, "lower_mark_eV": -7.7, "upper_mark_eV": -1.9}, "In 5p": {"electrons_per_atom": 2.1, "centre_eV": -2.52, "lower_mark_eV": -6.5, "upper_mark_eV": -0.5}}, "states_at_the_fermi_level_per_eV_per_atom": 0.38, "mean_states_per_eV_per_atom_in_ranges_from_the_fermi_level": {"−1.5 to 0 eV": 0.6, "−0.3 to 0 eV": 0.43, "0 to 0.3 eV": 0.35, "0 to 1.5 eV": 0.43}, "shares_at_the_fermi_level_percent": {"In 5p": 54, "Cr 3d": 16, "Sr 4d": 14, "In 5s": 13, "the rest": 3}, "states_at_the_fermi_level_per_eV_per_atom_of_its_element": {"Sr 4d": 0.37, "Cr 3d": 0.43, "In 5s": 0.069, "In 5p": 0.29}}, "ground_state": {"method": "r²SCAN", "program": "our DFT code", "energy_above_hull_meV_per_atom": 81, "magnetic_order": "ferromagnetic"}, "notes_on_the_results": {"notes": ["Within 1.5 eV of the Fermi level the density of states, per eV and atom and averaged over about 0.1 eV, is highest (0.81) at −1.35 eV. It stays above half of that from −2.58 to −0.03 eV, which reaches beyond those 1.5 eV. Within 1.5 eV of the Fermi level it is lowest (0.32) at +0.25 eV."]}, "run_times": {"this_property": ["Our DFT code, r²SCAN single point with density of states, 4 runs (7 atoms, 1,764-point k-mesh for the density of states, spin-polarised): from 26 s (320 k-points) to 47 s (847 k-points) on 16 vCPUs (AMD EPYC), summing to 2.4 min.", "Of these, the runs added for the analysis of the shells (methods run: r²SCAN) used 18 vCPU-minutes.", "Of these, the runs added for the analysis of the Fermi level (methods run: r²SCAN) used 19 vCPU-minutes.", "A calculation may also rest on runs that weren't added for it."]}}